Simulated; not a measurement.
{"formula": "UTiF6", "space_group": "Immm", "property": "band gap", "method": {"name": "HSE06, without phonons or spin–orbit coupling", "program": "dft", "known_error": "We have no test on such magnets, and in our tests on four magnetic dioxides of actinides HSE06 missed the measured gap by 0.3 eV on average."}, "notes": ["The least direct gap is taken within one spin.", "HSE06 can hold up moments and open a false gap in a compound that is really a metal, as many with one d electron or a mixed valence are.", "Spin–orbit coupling, which is left out, splits a partly filled f shell, and may change this gap markedly.", "Coordinates of k are in the reciprocal axes of the conventional cell.", "The remaining notes are on the crystal's structure and ground state.", "The ground state's moments on uranium are the spins alone, without the orbital moments that spin–orbit coupling brings. The real moments on uranium, and their order, may be quite different, or they may vanish.", "An order of f orbitals can distort a crystal far more here than it really does.", "r²SCAN+U can choose the wrong magnetic order, or give one to a crystal that really has none."], "structure": {"cell": {"a": 6.01, "b": 6.154, "c": 8.629}, "sites": [["U", "2a", 0, 0, 0], ["Ti", "2c", 0.5, 0.5, 0], ["F", "4i", 0, 0, 0.2675], ["F", "8n", 0.2735, 0.2681, 0]], "relaxed_in": "r²SCAN+U (U = 1 eV on uranium and 1.4 eV on Ti)", "starting_structure": "a calculated one from the Alexandria database"}, "values": {"band_gap_eV": 1.62, "gap_type": "indirect", "valence_top_at": "zone-boundary point k = (0, 0.5, 0.5)", "conduction_bottom_at": "Γ", "least_direct_gap_eV": 1.65, "least_direct_gap_at": "Γ", "band_gap_with_spin_orbit_eV": null, "sizes_of_the_largest_moments_within_atomic_spheres_μB": {"U": 2.47, "Ti": 0.74}}, "ground_state": {"method": "r²SCAN+U", "program": "dft", "energy_above_hull_meV_per_atom": 92, "band_gap_eV": 0.74, "band_gap_with_spin_orbit_eV": 0.59, "magnetic_order": "ferromagnetic"}, "notes_on_the_results": {"notes": ["Both edges belong to the majority spin.", "HSE06 with spin–orbit coupling isn't set up here for magnets. The change that the coupling makes in r²SCAN+U would leave a gap of 1.47 eV, but what it does to this partly filled shell there needn't hold in HSE06.", "The remaining notes are on the crystal's structure and ground state.", "The crystal's relaxation began in space group Fm-3m with 8 atoms in the primitive cell, and didn't keep that symmetry."]}, "run_times": {"this_property": ["HSE06 single point with band energies, 2 runs (8 atoms, 48 k-points, bands at 6 k-points, spin-polarised): 85 s to 1.7 min each on 16 vCPUs (Intel Xeon).", "PBEsol+U single point, 2 runs (8 atoms, 16 k-points, spin-polarised): 5 to 12 s each on 4 vCPUs (Intel Xeon).", "PBEsol+U search for the lowest filling of the orbitals (8 atoms, 16 k-points, spin-polarised, light settings): 1.8 min on 4 vCPUs (Intel Xeon).", "Together these used 58 vCPU-minutes."]}}